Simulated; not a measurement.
{"formula": "BiTeBr", "space_group": "P3m1", "property": "orbital make-up of the electronic states", "method": {"name": "r²SCAN+rVV10, with Löwdin's projections of the states", "program": "our DFT code", "known_error": "In our tests on 61 crystals, our DFT code and VASP agreed within 0.05 eV on a centre and 1 point on a share nine times in ten, but another choice of orbitals often changes a share by 10 to 60% of itself, and typically moves a centre by 0.1 eV, or by 0.3 for an early metal's d and 0.7 for a metal's p."}, "notes": ["Our DFT code projects the states on free atoms' orbitals, made orthogonal by Löwdin's method, and our own script averages over energy, so counts and shares are approximate.", "A shell's centre is the mean energy of the middle 80% of its filled states, over all its element's atoms, and its marks are the means around their 10% and 90% points. Its count includes its share of the bonds, so a formally empty shell has one too.", "Energies are from the valence-band top, and states are counted down to −17 eV. A shell may have gaps between its marks, so its centre is a mean and needn't be a level. Weight in a distant band can pull a mark far out, and the centre too.", "The shares of the highest filled and the lowest empty state are means over any states that are degenerate with them. Those within 0.3 eV can differ, since a flatter band nearby can outweigh that state.", "The rest of the states lies in shells that aren't named, such as most elements' outer s, or in no orbital, as between the atoms.", "These states are calculated without spin–orbit coupling, which would split Bi 6p, Br 4p and Te 5p, and could mix or swap the make-up of the band edges.", "The remaining notes are on the crystal's structure and ground state.", "The ground state's two gaps alone don't show whether spin–orbit coupling has inverted the bands.", "Without spin–orbit coupling, the gap in r²SCAN+rVV10 of a compound of Pb, Bi or Po can be far wider than the real one, as it is in PbTe and Bi₂Te₃.", "With spin–orbit coupling a gap in r²SCAN+rVV10 is usually too narrow, unless the bands are inverted, so it needn't be nearer the real one than the gap without."], "structure": {"cell": {"a": 4.282, "c": 6.624}, "sites": [["Bi", "1a", 0, 0, 0], ["Te", "1b", "1/3", "2/3", 0.2621], ["Br", "1c", "2/3", "1/3", 0.7172]], "relaxed_in": "r²SCAN+rVV10", "starting_structure": "a calculated one from the Materials Project"}, "values": {"filled_shells": {"Bi 6s": {"electrons_per_atom": 2.0, "centre_eV": -10.3, "lower_mark_eV": -12.3, "upper_mark_eV": -4.2}, "Bi 6p": {"electrons_per_atom": 2.4, "centre_eV": null, "lower_mark_eV": null, "upper_mark_eV": -1.0}, "Te 5s": {"electrons_per_atom": 1.9, "centre_eV": -10.28, "lower_mark_eV": -12.1, "upper_mark_eV": -7.2}, "Te 5p": {"electrons_per_atom": 4.2, "centre_eV": -1.81, "lower_mark_eV": -4.5, "upper_mark_eV": -0.6}, "Br 4p": {"electrons_per_atom": 5.4, "centre_eV": -2.45, "lower_mark_eV": -3.9, "upper_mark_eV": -1.0}}, "shares_within_0.3_eV_of_the_valence_band_top_percent": {"Te 5p": 58, "Br 4p": 20, "Bi 6p": 10, "Bi 6s": 9, "Te 5s": 1, "the rest": 2}, "shares_within_0.3_eV_of_the_conduction_band_bottom_percent": {"Bi 6p": 68, "Te 5p": 10, "Te 5s": 9, "Br 4p": 4, "Bi 6s": 1, "the rest": 7}, "shares_of_the_highest_filled_state_percent": {"Te 5p": 64, "Br 4p": 19, "Bi 6s": 11, "Bi 6p": 4, "the rest": 2}, "shares_of_the_lowest_empty_state_percent": {"Bi 6p": 74, "Te 5s": 11, "Te 5p": 4, "Br 4p": 3, "the rest": 8}}, "ground_state": {"method": "r²SCAN+rVV10", "program": "our DFT code", "energy_above_hull_meV_per_atom": 0, "magnetic_order": "none"}, "notes_on_the_results": {"notes": ["Part of Bi 6p lies far down, among the s bands, which pull its lower mark down to −9.2 eV, and can pull its centre too, which comes out at −3.32 eV, so neither is given as a value."]}, "run_times": {"this_property": ["Our DFT code, r²SCAN+rVV10 single point with density of states (3 atoms, 196 k-points, 2,025-point k-mesh for the density of states): 19 s on 4 vCPUs (AMD EPYC)."]}}